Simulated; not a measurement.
{"formula": "MgMn2O4", "space_group": "I4_1/amd", "property": "band gap and magnetic moments under pressure", "method": {"name": "r²SCAN+U (U = 1.7 eV on Mn), from cells of slightly less and more volume with the shape and atoms relaxed, at 0 K", "program": "dft", "known_error": "In our tests of r²SCAN on nine mostly stiff crystals without moments, the gap's dE/d ln V was on average 1.0 eV from the measured one and its dE/dP 7 meV per GPa, though a soft crystal's error per GPa can be many times that, and those tests say nothing of a magnet's slopes."}, "notes": ["The remaining notes are on the crystal's structure and ground state.", "In our tests on oxides, the gap in r²SCAN with a U missed measured ones by 0.5 eV on average, and was about as often too wide as too narrow.", "r²SCAN+U can choose the wrong magnetic order, or give one to a crystal that really has none."], "caution": "The crystal's structure or ground state is in some doubt; see the notes after the results.", "structure": {"origin_choice": 2, "cell": {"a": 5.727, "c": 9.332}, "sites": [["Mg", "4a", 0, 0.75, 0.125], ["Mn", "8d", 0, 0, 0.5], ["O", "16h", 0, 0.0243, 0.2538]], "relaxed_in": "r²SCAN+U (U = 1.7 eV on Mn)", "starting_structure": "a measured one from the Crystallography Open Database"}, "values": {"gap_slope_with_pressure_meV_per_GPa": -16.6, "gap_slope_with_log_volume_eV": 2.34, "least_direct_gap_slope_with_log_volume_eV": 2.43, "log_moment_slope_with_log_volume": 0.2, "hydrostatic_bulk_modulus_GPa": 141}, "measured": ["The measured bulk modulus is 156 GPa, with Mn on about a fifth of the tetrahedral sites, by x-ray diffraction under pressure, on a powder (Malavasi et al., arXiv:cond-mat/0408559, 2004).", "A bulk modulus that is fitted to volumes under pressure depends on how fast the fit lets it rise with pressure, and can be off by several per cent. At room temperature it also tends to lie below its value at 0 K.", "Measured on MgMn2O4 (tetragonal spinel, I41/amd): bulk modulus 156 GPa (high-pressure synchrotron powder XRD)."], "ground_state": {"method": "r²SCAN+U", "program": "dft", "energy_above_hull_meV_per_atom": 0, "band_gap_eV": 1.68, "magnetic_order": "antiferromagnetic"}, "notes_on_the_results": {"notes": ["With 2% less and more volume (steps of 0.02 in ln V), and the shape and atoms relaxed, in the same magnetic order, the pressure changes by +2.98 and −2.67 GPa, which is a bulk modulus of 141 GPa. Each 1% of volume changes a by 0.22% and c by 0.55%.", "The r²SCAN+U gap changes by −47 meV when squeezed and by +47 meV when stretched, so dE/d ln V is 2.34 eV and dE/dP is −16.6 meV per GPa.", "The least direct gap changes by −49 meV when squeezed and by +48 meV when stretched, so its dE/d ln V is 2.43 eV and its dE/dP is −17.2 meV per GPa.", "The integral of the spin density's size, which is 1.17 μB per atom, changes by −0.39% when squeezed and by +0.39% when stretched, so d ln m/d ln V is 0.20.", "The remaining notes are on the crystal's structure and ground state.", "In its magnetic order, a distortion strains the crystal by up to 0.3%, which is averaged out in the structure that is given."]}, "run_times": {"this_property": ["r²SCAN+U relaxation in a fixed cell, 8 runs (14 atoms, 245 k-points, spin-polarised): from 12 s (3 steps) to 27 s (4 steps) on 16 vCPUs (AMD EPYC), summing to 2.5 min.", "r²SCAN+U single point with band energies, 3 runs (14 atoms, 245 k-points, bands at 79 k-points, spin-polarised): 9 to 14 s each on 16 vCPUs (AMD EPYC), summing to 34 s.", "Together these used 50 vCPU-minutes."]}}